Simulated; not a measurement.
{"formula": "Ca2Pt4ZnSn3", "space_group": "P-4m2", "property": "electric field gradients and quadrupole couplings", "method": {"name": "r²SCAN", "program": "dft", "known_error": "These runs use's own PAW data, which differ from the ground state's."}, "notes": ["The gradients are for atoms at rest. Vzz is the tensor's principal value of largest size. A coupling is the size of eQVzz/h, for the isotope's tabulated quadrupole moment Q (Stone, IAEA, INDC(NDS)-0833, 2021). A site's number counts its element's sites in the structure's order.", "Spin–orbit coupling is left out, which can move the gradients at and beside Pt and Sn. In our tests it moved some heavy elements' by next to nothing, and Bi's in Bi₂Se₃ by over half."], "caution": "Some of these results are doubtful; see the notes after them.", "structure": {"cell": {"a": 4.366, "c": 11.17}, "sites": [["Ca", "2g", 0, 0.5, 0.2571], ["Pt", "1a", 0, 0, 0], ["Pt", "1b", 0.5, 0.5, 0], ["Pt", "2g", 0, 0.5, 0.6326], ["Zn", "1c", 0.5, 0.5, 0.5], ["Sn", "1d", 0, 0, 0.5], ["Sn", "2g", 0, 0.5, 0.8651]], "relaxed_in": "r²SCAN", "starting_structure": "a calculated one from the Alexandria database"}, "values": {"sites": {"Ca": {"Vzz_1e21_V_per_m2": 1.23, "asymmetry": 0.07, "isotope": "43Ca", "quadrupole_coupling_size_MHz": 1.22, "highest_NQR_line_MHz": 0.261}, "Pt1": {"Vzz_1e21_V_per_m2": 2.98, "asymmetry": 0.0, "Vzz_axis": "along c"}, "Pt2": {"Vzz_1e21_V_per_m2": 2.94, "asymmetry": 0.0, "Vzz_axis": "along c"}, "Pt3": {"Vzz_1e21_V_per_m2": 14.1, "asymmetry": 0.03, "Vzz_axis": "at right angles to c"}, "Zn": {"Vzz_1e21_V_per_m2": 0.54, "asymmetry": 0.0, "isotope": "67Zn", "quadrupole_coupling_size_MHz": 1.58, "highest_NQR_line_MHz": 0.474}, "Sn1": {"Vzz_1e21_V_per_m2": -6.02, "asymmetry": 0.0}, "Sn2": {"Vzz_1e21_V_per_m2": -7.21, "asymmetry": 0.12}}}, "ground_state": {"method": "r²SCAN", "program": "dft", "energy_above_hull_meV_per_atom": 67, "magnetic_order": "none"}, "notes_on_the_results": {"notes": ["At Pt1, a coarser mesh of k-points changes the gradient by 8%.", "By Löwdin's projections in the DFT code, Pt1's d orbitals hold 9.11 electrons, and dxy + dx²−y² − (dxz + dyz)/2 − dz² is −0.03, with z along the axis of Vzz; Pt2's d orbitals hold 9.11 electrons, and dxy + dx²−y² − (dxz + dyz)/2 − dz² is −0.02, with z along the axis of Vzz; Pt3's d orbitals hold 9.20 electrons, and dxy + dx²−y² − (dxz + dyz)/2 − dz² is −0.08, with z along the axis of Vzz. These counts move charge from anions to cations, so they compare only between sites with like neighbours, and to about 0.03 electron. A positive imbalance makes Vzz more positive, but uneven p orbitals, which aren't counted, often outweigh it.", "The gradient at Pt1, Pt2 and Pt3 is what is left of large parts that cancel.", "At Ca, Zn, Sn1 and Sn2, a coarser mesh of k-points may change the gradient by up to a quarter, or by 0.04 × 10²¹ V/m² where it is small.", "We haven't compared a gradient at Pt1, Pt2 and Pt3 with measurement, so the known error doesn't cover it."]}, "run_times": {"this_property": ["r²SCAN single point with electric field gradients (10 atoms, 1,960 k-points): 4.0 min on 4 vCPUs (Intel Xeon).", "r²SCAN single point with electric field gradients on a coarser k-mesh as a check (10 atoms, 864 k-points): 1.9 min on 4 vCPUs (Intel Xeon).", "r²SCAN single point (10 atoms, 384 k-points): 44 s on 4 vCPUs (AMD EPYC).", "Together these used 26 vCPU-minutes."]}}